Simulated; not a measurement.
{"formula": "C12H18O4", "space_group": "P-1", "property": "orbital make-up of the electronic states", "method": {"name": "r²SCAN+rVV10, with Löwdin's projections of the states", "program": "our DFT code", "known_error": "In our tests on 61 crystals, our DFT code and VASP agreed within 0.05 eV on a centre and 1 point on a share nine times in ten, but another choice of orbitals often changes a share by 10 to 60% of itself, and typically moves a centre by 0.1 eV, or by 0.3 for an early metal's d and 0.7 for a metal's p."}, "notes": ["Our DFT code projects the states on free atoms' orbitals, made orthogonal by Löwdin's method, and our own script averages over energy, so counts and shares are approximate.", "A shell's centre is the mean energy of the middle 80% of its filled states, over all its element's atoms, and its marks are the means around their 10% and 90% points. Its count includes its share of the bonds, so a formally empty shell has one too.", "What a shell has below the lowest energy that is counted, as in the 2s bands of N, O and F, is left out, so its count can be short.", "Energies are from the valence-band top, and states are counted down to −12 eV. A shell may have gaps between its marks, so its centre is a mean and needn't be a level. Weight in a distant band can pull a mark far out, and the centre too.", "The shares of the highest filled and the lowest empty state are means over any states that are degenerate with them. Those within 0.3 eV can differ, since a flatter band nearby can outweigh that state.", "The rest of the states lies in shells that aren't named, such as most elements' outer s, or in no orbital, as between the atoms.", "The remaining notes are on the crystal's structure and ground state.", "In a crystal of molecules, the gap in r²SCAN+rVV10 was typically 35 to 45% narrower than by G₀W₀ in our tests."], "values": {"filled_shells": {"C 2p": {"electrons_per_atom": 2.8, "centre_eV": -3.74, "lower_mark_eV": -7.9, "upper_mark_eV": -1.0}, "H 1s": {"electrons_per_atom": 0.7, "centre_eV": -4.28, "lower_mark_eV": -9.5, "upper_mark_eV": -1.1}, "O 2p": {"electrons_per_atom": 4.5, "centre_eV": -3.37, "lower_mark_eV": -7.5, "upper_mark_eV": -0.4}}, "shares_within_0.3_eV_of_the_valence_band_top_percent": {"O 2p": 69, "C 2p": 24, "H 1s": 4, "the rest": 2}, "shares_within_0.3_eV_of_the_conduction_band_bottom_percent": {"C 2p": 57, "O 2p": 31, "H 1s": 4, "the rest": 8}, "shares_of_the_highest_filled_state_percent": {"O 2p": 68, "C 2p": 26, "H 1s": 4, "the rest": 2}, "shares_of_the_lowest_empty_state_percent": {"C 2p": 56, "O 2p": 30, "H 1s": 4, "the rest": 9}}, "structure": {"cell": {"a": 6.586, "b": 9.582, "c": 9.763, "alpha": 101.14, "beta": 98.82, "gamma": 109.59}, "sites": [["C", "2i", 0.0381, 0.3817, 0.1655], ["C", "2i", 0.0325, 0.078, 0.3511], ["C", "2i", 0.0141, 0.7513, 0.9678], ["C", "2i", 0.0791, 0.1585, 0.233], ["C", "2i", 0.1166, 0.877, 0.8944], ["C", "2i", 0.181, 0.3393, 0.2798], ["C", "2i", 0.1991, 0.4142, 0.4358], ["C", "2i", 0.1959, 0.65, 0.8028], ["C", "2i", 0.3017, 0.8269, 0.8478], ["C", "2i", 0.3246, 0.5802, 0.8888], ["C", "2i", 0.4041, 0.8964, 0.7378], ["C", "2i", 0.4338, 0.8678, 0.317], ["H", "2i", 0.0714, 0.8842, 0.5857], ["H", "2i", 0.0491, 0.0462, 0.6942], ["H", "2i", 0.0412, 0.3758, 0.4668], ["H", "2i", 0.1176, 0.4979, 0.1551], ["H", "2i", 0.1352, 0.2427, 0.0002], ["H", "2i", 0.13, 0.7499, 0.0596], ["H", "2i", 0.1983, 0.1201, 0.1861], ["H", "2i", 0.1883, 0.1009, 0.4256], ["H", "2i", 0.1811, 0.9953, 0.9599], ["H", "2i", 0.1838, 0.6018, 0.6898], ["H", "2i", 0.2595, 0.5392, 0.4563], ["H", "2i", 0.3493, 0.3772, 0.2624], ["H", "2i", 0.3165, 0.387, 0.5073], ["H", "2i", 0.2781, 0.8781, 0.3314], ["H", "2i", 0.383, 0.4011, 0.8932], ["H", "2i", 0.4354, 0.8631, 0.9445], ["H", "2i", 0.4077, 0.7489, 0.2697], ["H", "2i", 0.4476, 0.0882, 0.5796], ["O", "2i", 0.2866, 0.4357, 0.8283], ["O", "2i", 0.4203, 0.827, 0.6248], ["O", "2i", 0.4806, 0.0497, 0.7831], ["O", "2i", 0.4535, 0.6513, 1.0066]], "relaxed_in": "r²SCAN+rVV10", "starting_structure": "a measured one from the Crystallography Open Database"}, "ground_state": {"method": "r²SCAN+rVV10", "program": "our DFT code", "energy_above_hull_meV_per_atom": 130, "magnetic_order": "none"}, "notes_on_the_results": {"notes": ["The remaining notes are on the crystal's structure and ground state.", "Its volume ends 8% smaller and its cell's c ends 6% shorter than in the measured structure from which it began. The calculation leaves out thermal and zero-point expansion."]}, "run_times": {"this_property": ["Our DFT code, r²SCAN+rVV10 single point with density of states (68 atoms, 36 k-points, 378-point k-mesh for the density of states): 3.2 min on 16 vCPUs (Intel Xeon)."]}}